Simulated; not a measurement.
{"formula": "NaSbO3", "space_group": "R-3", "property": "Bader charges", "method": {"name": "r²SCAN, with Bader's analysis of the density", "program": "our DFT code", "known_error": "In our tests on over 100 crystals, our DFT code's and VASP's mean charges of an element differed by 0.01 e in the median, and by about 0.3 e at most, in perchlorates, where our DFT code's match a calculation with all the electrons."}, "notes": ["A Bader charge is not an oxidation state: in a salt it's usually smaller, and in an alloy it also counts how the atoms share the space.", "Our own script averages the atoms' charges, and gives any maximum of the density on a bond between two like atoms of a non-metal or metalloid to those atoms.", "The values leave out spin–orbit coupling.", "The remaining notes are on the crystal's structure and ground state.", "The gap in r²SCAN is typically 20 to 30% too narrow, by our tests."], "caution": "The crystal's structure or ground state is in some doubt; see the notes after the results.", "values": {"mean_charges_e": {"Na": 0.89, "Sb": 3.02, "O": -1.3}, "mean_basin_volumes_Å3": {"Na": 8.4, "Sb": 9.2, "O": 15.7}}, "structure": {"cell": {"a": 5.313, "c": 15.901}, "sites": [["Na", "6c", 0, 0, 0.1396], ["Sb", "6c", 0, 0, 0.3393], ["O", "18f", 0.0102, 0.3881, 0.9295]], "relaxed_in": "r²SCAN", "starting_structure": "a measured one from the Crystallography Open Database"}, "ground_state": {"method": "r²SCAN", "program": "our DFT code", "energy_above_hull_meV_per_atom": 0, "magnetic_order": "none"}, "notes_on_the_results": {"notes": ["The remaining notes are on the crystal's structure and ground state.", "Learned potentials relaxed some other structures of this formula and put them higher, and DFT didn't calculate them, so one may still be lower."]}, "run_times": {"this_property": ["Our DFT code, r²SCAN single point with Bader charges (10 atoms, 320 k-points): 10 s on 4 vCPUs (AMD EPYC)."]}}